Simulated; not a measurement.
{"formula": "Ti3WMn2", "space_group": "P4/mmm", "property": "Bader charges", "method": {"name": "r²SCAN, with Bader's analysis of the density", "program": "our DFT code", "known_error": "In our tests on over 100 crystals, our DFT code's and VASP's mean charges of an element differed by 0.01 e in the median, and by about 0.3 e at most, in perchlorates, where our DFT code's match a calculation with all the electrons."}, "notes": ["Sites are numbered by element in the order of the structure's list, and are given only where an element's atoms differ by 0.05 e or more.", "A Bader charge is not an oxidation state: in a salt it's usually smaller, and in an alloy it also counts how the atoms share the space.", "Our own script averages the atoms' charges, and gives any maximum of the density on a bond between two like atoms of a non-metal or metalloid to those atoms.", "Electrons between the atoms, as in an electride, count as an atom's unless the density has a maximum there.", "The values leave out spin–orbit coupling.", "The remaining notes are on the crystal's structure and ground state.", "r²SCAN can give a metal moments that are too large, or that the real one lacks, and can choose the wrong order.", "r²SCAN's large moments on Mn made several metals' volumes over 5% too large in our tests."], "structure": {"cell": {"a": 3.197, "c": 9.078}, "sites": [["Ti", "1a", 0, 0, 0], ["Ti", "2g", 0, 0, 0.3341], ["W", "1d", 0.5, 0.5, 0.5], ["Mn", "2h", 0.5, 0.5, 0.1568]], "relaxed_in": "r²SCAN", "starting_structure": "a calculated one from the Alexandria database"}, "values": {"mean_charges_e": {"Ti": 1.07, "W": -1.49, "Mn": -0.85}, "charges_of_unlike_sites_e": {"Ti1": 0.97, "Ti2": 1.11}, "mean_basin_volumes_Å3": {"Ti": 11.1, "W": 23.1, "Mn": 18.1}}, "ground_state": {"method": "r²SCAN", "program": "our DFT code", "energy_above_hull_meV_per_atom": 54, "magnetic_order": "antiferromagnetic"}, "run_times": {"this_property": ["Our DFT code, r²SCAN single point with Bader charges (12 atoms, 484 k-points, spin-polarised): 30 s on 16 vCPUs (AMD EPYC)."]}}